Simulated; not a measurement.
{"formula": "C9H6FNO3S", "space_group": "P-1", "property": "orbital make-up of the electronic states", "method": {"name": "r²SCAN+rVV10, with Löwdin's projections of the states", "program": "our DFT code", "known_error": "In our tests on 61 crystals, our DFT code and VASP agreed within 0.05 eV on a centre and 1 point on a share nine times in ten, but another choice of orbitals often changes a share by 10 to 60% of itself, and typically moves a centre by 0.1 eV, or by 0.3 for an early metal's d and 0.7 for a metal's p."}, "notes": ["Our DFT code projects the states on free atoms' orbitals, made orthogonal by Löwdin's method, and our own script averages over energy, so counts and shares are approximate.", "A shell's centre is the mean energy of the middle 80% of its filled states, over all its element's atoms, and its marks are the means around their 10% and 90% points. Its count includes its share of the bonds, so a formally empty shell has one too.", "Energies are from the valence-band top, and states are counted down to −12 eV. A shell may have gaps between its marks, so its centre is a mean and needn't be a level. Weight in a distant band can pull a mark far out, and the centre too.", "The shares of the highest filled and the lowest empty state are means over any states that are degenerate with them. Those within 0.3 eV can differ, since a flatter band nearby can outweigh that state.", "The rest of the states lies in shells that aren't named, such as most elements' outer s, or in no orbital, as between the atoms.", "The remaining notes are on the crystal's structure and ground state.", "In a crystal of molecules, the gap in r²SCAN+rVV10 was typically 35 to 45% narrower than by G₀W₀ in our tests."], "caution": "Some of these results are doubtful; see the notes after them.", "structure": {"cell": {"a": 5.508, "b": 7.437, "c": 11.375, "alpha": 72, "beta": 76.8, "gamma": 86.61}, "sites": [["C", "2i", 0.0536, 0.2794, 0.2341], ["C", "2i", 0.0668, 0.2384, 0.4675], ["C", "2i", 0.1006, 0.1673, 0.685], ["C", "2i", 0.1348, 0.7578, 0.2848], ["C", "2i", 0.1704, 0.6884, 0.5017], ["C", "2i", 0.1736, 0.2361, 0.3381], ["C", "2i", 0.2011, 0.1654, 0.5621], ["C", "2i", 0.2351, 0.2482, 0.1406], ["C", "2i", 0.2695, 0.686, 0.3785], ["H", "2i", 0.1368, 0.6806, 0.7685], ["H", "2i", 0.2145, 0.7571, 0.1887], ["H", "2i", 0.2054, 0.1071, 0.7577], ["H", "2i", 0.2772, 0.6327, 0.574], ["H", "2i", 0.3827, 0.1046, 0.54], ["H", "2i", 0.4529, 0.6281, 0.355], ["O", "2i", 0.2588, 0.0709, 0.9729], ["O", "2i", 0.3871, 0.4082, 0.8957], ["O", "2i", 0.4476, 0.1922, 0.1787], ["N", "2i", 0.4073, 0.1863, 0.3052], ["S", "2i", 0.2373, 0.2553, 0.9856], ["F", "2i", 0.0416, 0.6843, 0.0112]], "relaxed_in": "r²SCAN+rVV10", "starting_structure": "a measured one from the Crystallography Open Database"}, "values": {"filled_shells": {"C 2p": {"electrons_per_atom": 2.8, "centre_eV": -4.41, "lower_mark_eV": -9.2, "upper_mark_eV": -0.7}, "H 1s": {"electrons_per_atom": 0.7, "centre_eV": -5.5, "lower_mark_eV": -9.4, "upper_mark_eV": -2.6}, "O 2p": {"electrons_per_atom": 4.5, "centre_eV": -4.7, "lower_mark_eV": -8.4, "upper_mark_eV": -2.5}, "N 2p": {"electrons_per_atom": 3.2, "centre_eV": -3.52, "lower_mark_eV": -9.3, "upper_mark_eV": -1.0}, "S 3p": {"electrons_per_atom": 1.3, "centre_eV": -7.9, "lower_mark_eV": -10.3, "upper_mark_eV": -4.4}, "F 2p": {"electrons_per_atom": 5.2, "centre_eV": -6.7, "lower_mark_eV": -9.9, "upper_mark_eV": -4.6}}, "shares_within_0.3_eV_of_the_valence_band_top_percent": {"C 2p": 89, "N 2p": 7, "O 2p": 3}, "shares_within_0.3_eV_of_the_conduction_band_bottom_percent": {"C 2p": 52, "N 2p": 24, "O 2p": 16, "S 3p": 2, "the rest": 5}, "shares_of_the_highest_filled_state_percent": {"C 2p": 91, "N 2p": 7, "O 2p": 1}, "shares_of_the_lowest_empty_state_percent": {"C 2p": 51, "N 2p": 25, "O 2p": 16, "S 3p": 2, "the rest": 5}}, "ground_state": {"method": "r²SCAN+rVV10", "program": "our DFT code", "energy_above_hull_meV_per_atom": 385, "magnetic_order": "none"}, "notes_on_the_results": {"notes": ["What a shell has below the lowest energy that is counted, as in the 2s bands of N, O and F, is left out, so its count can be short. That limit may run through a band here, so the marks and centres of S 3p may depend on it.", "The remaining notes are on the crystal's structure and ground state.", "Its volume ends 11% smaller and its cell's b ends 7% shorter than in the measured structure from which it began. The calculation leaves out thermal and zero-point expansion."]}, "run_times": {"this_property": ["Our DFT code, r²SCAN+rVV10 single point with density of states (42 atoms, 60 k-points, 528-point k-mesh for the density of states): 97 s on 16 vCPUs (AMD EPYC)."]}}